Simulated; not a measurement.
{"formula": "YPd4Sn6", "space_group": "I-42m", "property": "electric field gradients and quadrupole couplings", "method": {"name": "r²SCAN", "program": "our DFT code", "known_error": "In our tests on 74 crystals, 83 quadrupole couplings of various elements lay typically 10% from the measured ones, and within 25% four times in five, though small ones can be far off."}, "notes": ["The gradients are for atoms at rest. Vzz is the tensor's principal value of largest size. A coupling is the size of eQVzz/h, for the isotope's tabulated quadrupole moment Q (Stone, IAEA, INDC(NDS)-0833, 2021). A site's number counts its element's sites in the structure's order.", "Spin–orbit coupling is left out, which can move the gradients at and beside Sn. In our tests it moved some heavy elements' by next to nothing, and Bi's in Bi₂Se₃ by over half.", "The gradient at Pd is what is left of large parts that cancel. In our repeats of gradients over 0.3 × 10²¹ V/m² that passed our other checks, our DFT code's and VASP's sizes differed by over a quarter at 3 of 36 sites of Pd and 12 of 55 of Pt."], "caution": "Some of these results are doubtful; see the notes after them.", "values": {"sites": {"Y": {"Vzz_1e21_V_per_m2": 3.23, "asymmetry": 0.01}, "Pd": {"Vzz_1e21_V_per_m2": 1.36, "asymmetry": 0.28, "Vzz_axis": "at right angles to c", "isotope": "105Pd", "quadrupole_coupling_size_MHz": 21.8, "highest_NQR_line_MHz": 6.43}, "Sn1": {"Vzz_1e21_V_per_m2": 21.7, "asymmetry": 0.2}, "Sn2": {"Vzz_1e21_V_per_m2": -15.8, "asymmetry": 0.65}}}, "structure": {"cell": {"a": 7.13, "c": 9.767}, "sites": [["Y", "2a", 0, 0, 0], ["Pd", "8i", 0.1974, 0.1974, 0.4276], ["Sn", "4c", 0, 0.5, 0], ["Sn", "8i", 0.1551, 0.1551, 0.7051]], "relaxed_in": "r²SCAN", "starting_structure": "a calculated one from the Alexandria database"}, "ground_state": {"method": "r²SCAN", "program": "our DFT code", "energy_above_hull_meV_per_atom": 101, "magnetic_order": "none"}, "notes_on_the_results": {"notes": ["At Pd, a coarser mesh of k-points changes the gradient by 12%.", "By Löwdin's projections, Pd's d orbitals hold 9.35 electrons, and dxy + dx²−y² − (dxz + dyz)/2 − dz² is +0.05, with z along the axis of Vzz. These counts move charge from anions to cations, so they compare only between sites with like neighbours, and to about 0.03 electron. A positive imbalance makes Vzz more positive, but uneven p orbitals, which aren't counted, often outweigh it.", "At Y, Sn1 and Sn2, a coarser mesh of k-points may change the gradient by up to a quarter, or by 0.04 × 10²¹ V/m² where it is small.", "The remaining notes are on the crystal's structure and ground state.", "The crystal's relaxation began in space group Fmm2 with 11 atoms in the primitive cell, and ended within 0.03 Å of the higher symmetry of space group I-42m."]}, "run_times": {"this_property": ["Our DFT code, r²SCAN single point with electric field gradients (11 atoms, 9×9×9 k-mesh): 18 s on 16 vCPUs (AMD EPYC).", "Our DFT code, r²SCAN single point with electric field gradients (11 atoms, 7×7×7 k-mesh): 57 s on 4 vCPUs (Intel Xeon).", "Our DFT code, r²SCAN single point (11 atoms, 7×7×7 k-mesh): 1.9 min on 4 vCPUs (Intel Xeon).", "Together these used 16 vCPU-minutes."]}}